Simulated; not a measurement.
{"formula": "Sr5Pd2Au2", "space_group": "Cmce", "property": "orbital make-up of the electronic states", "method": {"name": "r²SCAN, with Löwdin's projections of the states", "program": "our DFT code", "known_error": "In our tests on 61 crystals, our DFT code and VASP agreed within 0.05 eV on a centre and 1 point on a share nine times in ten, but another choice of orbitals often changes a share by 10 to 60% of itself, and typically moves a centre by 0.1 eV, or by 0.3 for an early metal's d and 0.7 for a metal's p."}, "notes": ["Our DFT code projects the states on free atoms' orbitals, made orthogonal by Löwdin's method, and our own script averages over energy, so counts and shares are approximate.", "A shell's centre is the mean energy of the middle 80% of its filled states, over all its element's atoms, and its marks are the means around their 10% and 90% points. Its count includes its share of the bonds, so a formally empty shell has one too.", "Energies are from the Fermi level, and states are counted down to −12 eV. A shell may have gaps between its marks, so its centre is a mean and needn't be a level. Weight in a distant band can pull a mark far out, and the centre too.", "Densities of states are of both spins, and are converged to about 5%, except beside narrow peaks and in dips. Those at the Fermi level are averaged over about 0.1 eV, so beside a steep edge they take in its tail.", "The rest of the states lies in shells that aren't named, such as most elements' outer s, or in no orbital, as between the atoms. Most metals' empty p shells aren't projected on, so their neighbours' counts and shares take in part of that weight.", "The empty d shell of Sr is projected on for the shares, and not for the counts.", "The d shell of Sr is wide enough to take in part of the neighbours' states, so its weight at the Fermi level can be too high.", "These states are calculated without spin–orbit coupling, which would split Au 5d."], "structure": {"cell": {"a": 16.078, "b": 8.22, "c": 8.227}, "sites": [["Sr", "4a", 0, 0, 0], ["Sr", "16g", 0.1353, 0.1695, 0.3351], ["Pd", "8f", 0, 0.1198, 0.6197], ["Au", "8d", 0.2005, 0, 0]], "relaxed_in": "r²SCAN", "starting_structure": "a calculated one from the Alexandria database"}, "values": {"filled_shells": {"Pd 4d": {"electrons_per_atom": 9.7, "centre_eV": -2.65, "lower_mark_eV": -3.2, "upper_mark_eV": -2.0}, "Au 5d": {"electrons_per_atom": 9.9, "centre_eV": -4.75, "lower_mark_eV": -4.9, "upper_mark_eV": -4.5}}, "states_at_the_fermi_level_per_eV_per_atom": 0.48, "mean_states_per_eV_per_atom_in_ranges_from_the_fermi_level": {"−1.5 to 0 eV": 0.4, "−0.3 to 0 eV": 0.37, "0 to 0.3 eV": 0.54, "0 to 1.5 eV": 0.72}, "shares_at_the_fermi_level_percent": {"Sr 4d": 57, "Pd 4d": 4, "Au 5d": 1, "the rest": 38}, "states_at_the_fermi_level_per_eV_per_atom_of_its_element": {"Sr 4d": 0.5, "Pd 4d": 0.085, "Au 5d": 0.024}}, "ground_state": {"method": "r²SCAN", "program": "our DFT code", "energy_above_hull_meV_per_atom": 20, "magnetic_order": "none"}, "notes_on_the_results": {"notes": ["Within 1.5 eV of the Fermi level the density of states, per eV and atom and averaged over about 0.1 eV, is highest (1.25) at the upper end of that range. Within 1.5 eV of the Fermi level it is lowest (0.29) at −1.05 eV."]}, "run_times": {"this_property": ["Our DFT code, r²SCAN single point with density of states, 2 runs (18 atoms, 5×5×5 k-mesh, 648-point k-mesh for the density of states): 64 s to 1.7 min each on 16 vCPUs.", "Of these, the runs added for the analysis of the shells (methods run: r²SCAN) used 27 vCPU-minutes.", "Of these, the runs added for the analysis of the Fermi level (methods run: r²SCAN) used 17 vCPU-minutes.", "A calculation may also rest on runs that weren't added for it."]}}